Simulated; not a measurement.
{"formula": "MnRhCu2", "space_group": "P4/mmm", "property": "optical response and colour of a metal", "method": {"name": "r²SCAN", "program": "dft", "known_error": "In our tests on 21 metals, its reflectance near 633 nm missed the measured one by 4 percentage points in the median, but by 19 to 28 in copper, TiN and AuAl₂, and in an earlier test by 38 in VN."}, "notes": ["The spectrum is that of independent particles, without local fields or spin–orbit coupling. The free electrons' damping isn't calculated, but taken as 0.1 eV. The transitions between bands are smeared by 0.1 eV, and their lifetimes, which would smooth peaks and dips, are left out.", "A reflectance is a flat surface's at normal incidence, and the colour is that of its mirror reflection in daylight. They and ε are means over polarisations. The film is free-standing and has that mean ε, and the sunlight is AM1.5G. The sphere is far smaller than the wavelength, and a value for a range is a mean over photon energy. The dip is the lowest clear local minimum from 390 to 750 nm, and its place is only rough.", "r²SCAN puts the filled d bands of Cu too high, so any transitions from them begin too low, in a true metal by some tenths of an eV. These are the figures of the magnetic order that is given, and can change much with that order. The plasma energy and colour can be far off if the moments are false.", "The lowest plasmon is taken as the first energy at which ε₁ rises through zero with an ε₂ under 2, or under 5 if that zero is sharp.", "The remaining notes are on the crystal's structure and ground state.", "r²SCAN can give a metal moments that are too large, or that the real one lacks, and can choose the wrong order."], "values": {"unscreened_plasma_energy_of_free_electrons_eV": 4.68, "least_unscreened_plasma_energy_over_polarisations_eV": 3.88, "polarisation_of_plasmon_and_onset": "across c", "lowest_plasmon_eV": null, "interband_onset_eV": null, "reflectance_percent": {"450 nm": 62, "550 nm": 61, "633 nm": 62, "650 nm": 62}, "permittivity_at_633_nm": {"ε1": -2.7, "ε2": 32}, "dip_in_reflectance": {"wavelength_nm": 520, "reflectance_percent": 60}, "interband_ε2": {"0.5 eV": 62, "0.75 eV": 34, "1 eV": 33, "1.25 eV": 26, "1.5 eV": 33, "2 eV": 31, "3 eV": 16, "5 eV": 6.6}, "plasmonic_quality_−ε1/ε2_at_633_nm": 0.08, "colour_CIELAB": {"L*": 83, "a*": 2, "b*": 0, "C*": 2}, "sunlight_absorbed_by_an_opaque_piece_percent": 37, "daylight_through_a_10_nm_film_percent": 16, "width_of_hyperbolic_range_eV": 0.0, "absorption_of_a_small_sphere_in_water_um2_per_um3": {"400 to 700 nm": 12, "700 to 1350 nm": 4.1}, "mean_interband_ε2_from_800_to_2500_nm": 35}, "structure": {"cell": {"a": 3.647, "c": 3.847}, "sites": [["Mn", "1a", 0, 0, 0], ["Rh", "1c", 0.5, 0.5, 0], ["Cu", "2e", 0, 0.5, 0.5]], "relaxed_in": "r²SCAN", "starting_structure": "a calculated one from the Alexandria database"}, "ground_state": {"method": "r²SCAN", "program": "dft", "energy_above_hull_meV_per_atom": 38, "magnetic_order": "antiferromagnetic"}, "notes_on_the_results": {"notes": ["The free electrons' plasma energy is 4.68 eV (5.0 across c and 3.9 along c). The plasmon is given for light polarised across c, where the crystal conducts best. That polarisation's ε₁ first rises through zero at 1.32 eV, but with an ε₂ of 26 that is too damped to count as a plasmon. That polarisation has no plasmon up to 24 eV.", "Up to 8 eV, the mean ε₂ of the transitions between bands has a local peak of 36 at 1.6 eV. For light polarised across c, the ε₂ of the transitions between bands is already over 1 at 0.3 eV, the lowest energy that is looked at, so no onset is given.", "At 633 nm, by axis, ε is −4.8 + 31i across c and 1.7 + 34i along c. Depending on the polarisation, it reflects 63% across c and 61% along c, a contrast of 2 points.", "The absorption of a small sphere of it in water has no strong, clear peak between 0.5 and 5 eV, but rises to 80 μm² per μm³ by 5 eV. The sphere's plasmon needs ε₁ near −3.5 and a small ε₂.", "From 0.83 eV to 1.32 eV, ε₁ is negative for one polarisation and positive for another, and that is the widest of several such stretches. But to count as hyperbolic it has to be larger in size than ε₂ in both, and no such range is 0.05 eV wide. Within that stretch it comes nearest at 1.00 eV, where ε is −12 + 39i across c and 8.8 + 27i along c."]}, "run_times": {"this_property": ["r²SCAN single point with independent-particle optics (8 atoms, 1,944 k-points, 125 bands, k·p interpolation between the k-points, spin-polarised): 82 s on 16 vCPUs (AMD EPYC)."]}}